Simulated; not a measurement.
{"material": "amorphous Sc₀.₈Zr₀.₂O₁.₆ on GaN", "family": "amorphous insulators on GaN and silicon carbide", "design": {"channel": "GaN", "host": "Sc", "guest": "Zr", "share": 0.2, "nitrogen": 0}, "what": "one periodic stack of amorphous Sc₀.₈Zr₀.₂O₁.₆ and GaN(0001), with two interfaces", "formula": "Ga120Sc32Zr8H18N120O73", "method": "Quenched from the melt with the learned potential PET-MAD, and partly relaxed in r²SCAN with the channel's inner planes held. The barriers use this stack's line-up, HSE06 edges for the channel, and dielectric-dependent PBE0 edges for the vibrating glass. The channel is two mirrored halves, whose backs are capped with hydrogen and face each other across a gap.", "check_against_measurements": {"summary": "Barriers for holes were compared with 18 photoemission values from three groups, mostly of simple oxides on GaN. A change of insulator within one group's values was 0.63 eV off, against 1.03 eV for predicting no change, but among the metal oxides alone it was hardly better than predicting no change. Barriers for electrons failed the same check (1.6 eV off, no better than no change), and oxynitrides, the interface's own dipole and the other properties are unchecked.", "properties": {"barrier for holes": {"bar": "missed, with an error in a change of 0.63 eV, where 0.5 was allowed and predicting no change gives 1.03", "least_change_taken_as_resolved": "0.65 eV"}}, "failed": {"barrier for electrons": "an error in a change of 1.63 eV, against a bar of 0.50 and 1.60 for predicting no change"}}, "known_limit": "Against 12 measured cases on GaN and SiC, ten of this method's conduction edges were within about 0.8 eV, as often high as low. MgO's was about 3 eV too low, and that of an oxide of Al and Ti 1.5 eV too high. So a change in the barrier for electrons between insulators was no better than predicting none.", "caveats": ["By our own rule, a cell is partly crystallised if its cations' strongest Bragg peak is over half a perfect crystal's. Glassy ones have 0.15 to 0.4 of it, and some lie between.", "The hybrid's gaps of these glasses can miss those of real films by about 2 eV either way. Silica's is 9.9 eV against a measured 8.9 (Afanas'ev and Stesmans, 2000), and MgO's barriers on GaN are 2.3 eV for holes and 0.1 for electrons, against a measured 1.2 and 2.8 (Supardan and colleagues, 2019)."], "quench_ps": 13.8, "partly_crystallised": false, "strongest_bragg_peak_of_the_cations": 0.263, "barriers_ev": {"electrons": 1.53, "holes": 1.063}, "r2scan_gap_at_one_k_point_ev": 2.408, "largest_force_left_ev_angstrom": 0.083, "structure_from_learned_potential": {"lattice_angstrom": [[9.567, 5.524, 0.0], [-9.567, 5.524, 0.0], [0.0, 0.0, 44.393]], "sites_fractional": [["Ga", 0.9975, 0.5002, 0.6313], ["Ga", 0.1636, 0.8313, 0.6327], ["Ga", 0.9971, 0.9987, 0.6324], ["Ga", 0.1646, 0.3336, 0.6322], ["Ga", 0.3294, 0.6651, 0.6322], ["Ga", 0.3329, 0.1671, 0.6304], ["Ga", 0.4974, 0.4994, 0.6321], ["Ga", 0.666, 0.834, 0.6309], ["Ga", 0.4972, 0.0004, 0.6312], ["Ga", 0.6648, 0.3336, 0.6318], ["Ga", 0.8312, 0.6666, 0.6323], ["Ga", 0.8309, 0.1636, 0.6329], ["N", 0.1645, 0.6657, 0.6174], ["N", 0.3295, 0.9989, 0.617], ["N", 0.1643, 0.1665, 0.6179], ["N", 0.3312, 0.4994, 0.6178], ["N", 0.4975, 0.8318, 0.6177], ["N", 0.4987, 0.3344, 0.6172], ["N", 0.6637, 0.6659, 0.6176], ["N", 0.8319, 0.9992, 0.6172], ["N", 0.6663, 0.1671, 0.6181], ["N", 0.8316, 0.5001, 0.6173], ["N", 0.998, 0.8331, 0.6181], ["N", 0.9971, 0.3321, 0.618], ["Ga", 0.1665, 0.6667, 0.5736], ["Ga", 0.3326, 0.9995, 0.5734], ["Ga", 0.1661, 0.1666, 0.5737], ["Ga", 0.3331, 0.4999, 0.5737], ["Ga", 0.4996, 0.8329, 0.5736], ["Ga", 0.5001, 0.3338, 0.5733], ["Ga", 0.6664, 0.6664, 0.5736], ["Ga", 0.8334, 0.0002, 0.5735], ["Ga", 0.6671, 0.1669, 0.5738], ["Ga", 0.8332, 0.5002, 0.5735], ["Ga", 0.9999, 0.8333, 0.5739], ["Ga", 0.9996, 0.3331, 0.5738], ["N", 0.0, 0.5, 0.5591], ["N", 0.1667, 0.8333, 0.5591], ["N", 0.0, 0.0, 0.5591], ["N", 0.1667, 0.3333, 0.5591], ["N", 0.3333, 0.6667, 0.5591], ["N", 0.3333, 0.1667, 0.5591], ["N", 0.5, 0.5, 0.5591], ["N", 0.6667, 0.8333, 0.5591], ["N", 0.5, 0.0, 0.5591], ["N", 0.6667, 0.3333, 0.5591], ["N", 0.8333, 0.6667, 0.5591], ["N", 0.8333, 0.1667, 0.5591], ["Ga", 0.0, 0.5, 0.515], ["Ga", 0.1667, 0.8333, 0.515], ["Ga", 0.0, 0.0, 0.515], ["Ga", 0.1667, 0.3333, 0.515], ["Ga", 0.3333, 0.6667, 0.515], ["Ga", 0.3333, 0.1667, 0.515], ["Ga", 0.5, 0.5, 0.515], ["Ga", 0.6667, 0.8333, 0.515], ["Ga", 0.5, 0.0, 0.515], ["Ga", 0.6667, 0.3333, 0.515], ["Ga", 0.8333, 0.6667, 0.515], ["Ga", 0.8333, 0.1667, 0.515], ["N", 0.1667, 0.6667, 0.5006], ["N", 0.3333, 1.0, 0.5006], ["N", 0.1667, 0.1667, 0.5006], ["N", 0.3333, 0.5, 0.5006], ["N", 0.5, 0.8333, 0.5006], ["N", 0.5, 0.3333, 0.5006], ["N", 0.6667, 0.6667, 0.5006], ["N", 0.8333, 1.0, 0.5006], ["N", 0.6667, 0.1667, 0.5006], ["N", 0.8333, 0.5, 0.5006], ["N", 0.0, 0.8333, 0.5006], ["N", 1.0, 0.3333, 0.5006], ["Ga", 0.1667, 0.6667, 0.4565], ["Ga", 0.3333, 1.0, 0.4565], ["Ga", 0.1667, 0.1667, 0.4565], ["Ga", 0.3333, 0.5, 0.4565], ["Ga", 0.5, 0.8333, 0.4565], ["Ga", 0.5, 0.3333, 0.4565], ["Ga", 0.6667, 0.6667, 0.4565], ["Ga", 0.8333, 1.0, 0.4565], ["Ga", 0.6667, 0.1667, 0.4565], ["Ga", 0.8333, 0.5, 0.4565], ["Ga", 0.0, 0.8333, 0.4565], ["Ga", 1.0, 0.3333, 0.4565], ["N", 0.0, 0.5, 0.4421], ["N", 0.1667, 0.8333, 0.4421], ["N", 0.0, 0.0, 0.4421], ["N", 0.1667, 0.3333, 0.4421], ["N", 0.3333, 0.6667, 0.4421], ["N", 0.3333, 0.1667, 0.4421], ["N", 0.5, 0.5, 0.4421], ["N", 0.6667, 0.8333, 0.4421], ["N", 0.5, 0.0, 0.4421], ["N", 0.6667, 0.3333, 0.4421], ["N", 0.8333, 0.6667, 0.4421], ["N", 0.8333, 0.1667, 0.4421], ["Ga", 0.0, 0.5, 0.398], ["Ga", 0.1667, 0.8333, 0.398], ["Ga", 0.0, 0.0, 0.398], ["Ga", 0.1667, 0.3333, 0.398], ["Ga", 0.3333, 0.6667, 0.398], ["Ga", 0.3333, 0.1667, 0.398], ["Ga", 0.5, 0.5, 0.398], ["Ga", 0.6667, 0.8333, 0.398], ["Ga", 0.5, 0.0, 0.398], ["Ga", 0.6667, 0.3333, 0.398], ["Ga", 0.8333, 0.6667, 0.398], ["Ga", 0.8333, 0.1667, 0.398], ["N", 0.1667, 0.6667, 0.3836], ["N", 0.3333, 1.0, 0.3836], ["N", 0.1667, 0.1667, 0.3836], ["N", 0.3333, 0.5, 0.3836], ["N", 0.5, 0.8333, 0.3836], ["N", 0.5, 0.3333, 0.3836], ["N", 0.6667, 0.6667, 0.3836], ["N", 0.8333, 1.0, 0.3836], ["N", 0.6667, 0.1667, 0.3836], ["N", 0.8333, 0.5, 0.3836], ["N", 0.0, 0.8333, 0.3836], ["N", 1.0, 0.3333, 0.3836], ["H", 0.3333, 1.0, 0.3606], ["H", 0.1667, 0.1667, 0.3606], ["H", 0.3333, 0.5, 0.3606], ["H", 0.5, 0.8333, 0.3606], ["H", 0.6667, 0.6667, 0.3606], ["H", 0.6667, 0.1667, 0.3606], ["H", 0.8333, 0.5, 0.3606], ["H", 0.0, 0.8333, 0.3606], ["H", 1.0, 0.3333, 0.3606], ["Ga", 0.0115, 0.5021, 0.9991], ["Ga", 0.1656, 0.8325, 0.0025], ["Ga", 0.0067, 0.0038, 0.0005], ["Ga", 0.1729, 0.3325, 0.9969], ["Ga", 0.3379, 0.6716, 0.9993], ["Ga", 0.3426, 0.1718, 0.9993], ["Ga", 0.5042, 0.5007, 0.998], ["Ga", 0.672, 0.8345, 0.9999], ["Ga", 0.4976, 0.9974, 0.0008], ["Ga", 0.6712, 0.3303, 0.9968], ["Ga", 0.835, 0.6667, 0.0075], ["Ga", 0.8341, 0.1653, 0.9989], ["N", 0.1703, 0.667, 0.0154], ["N", 0.3335, 0.0015, 0.015], ["N", 0.1745, 0.1701, 0.0143], ["N", 0.338, 0.5025, 0.0129], ["N", 0.505, 0.8345, 0.0144], ["N", 0.5107, 0.3382, 0.0137], ["N", 0.6678, 0.666, 0.0152], ["N", 0.8375, 0.0022, 0.0144], ["N", 0.6676, 0.1657, 0.0136], ["N", 0.8387, 0.4988, 0.0122], ["N", 0.9997, 0.8346, 0.0159], ["N", 0.0034, 0.3307, 0.0132], ["Ga", 0.1673, 0.6661, 0.0588], ["Ga", 0.3339, 0.0013, 0.0587], ["Ga", 0.1684, 0.1682, 0.058], ["Ga", 0.3335, 0.4999, 0.0574], ["Ga", 0.5004, 0.8332, 0.0583], ["Ga", 0.5017, 0.3342, 0.0577], ["Ga", 0.6646, 0.6664, 0.0593], ["Ga", 0.8338, 0.0007, 0.0582], ["Ga", 0.667, 0.1667, 0.0579], ["Ga", 0.8338, 0.4973, 0.0584], ["Ga", 0.0013, 0.8353, 0.0599], ["Ga", 0.001, 0.3322, 0.0575], ["N", 0.0, 0.5, 0.0729], ["N", 0.1667, 0.8333, 0.0729], ["N", 0.0, 0.0, 0.0729], ["N", 0.1667, 0.3333, 0.0729], ["N", 0.3333, 0.6667, 0.0729], ["N", 0.3333, 0.1667, 0.0729], ["N", 0.5, 0.5, 0.0729], ["N", 0.6667, 0.8333, 0.0729], ["N", 0.5, 0.0, 0.0729], ["N", 0.6667, 0.3333, 0.0729], ["N", 0.8333, 0.6667, 0.0729], ["N", 0.8333, 0.1667, 0.0729], ["Ga", 0.0, 0.5, 0.117], ["Ga", 0.1667, 0.8333, 0.117], ["Ga", 0.0, 0.0, 0.117], ["Ga", 0.1667, 0.3333, 0.117], ["Ga", 0.3333, 0.6667, 0.117], ["Ga", 0.3333, 0.1667, 0.117], ["Ga", 0.5, 0.5, 0.117], ["Ga", 0.6667, 0.8333, 0.117], ["Ga", 0.5, 0.0, 0.117], ["Ga", 0.6667, 0.3333, 0.117], ["Ga", 0.8333, 0.6667, 0.117], ["Ga", 0.8333, 0.1667, 0.117], ["N", 0.1667, 0.6667, 0.1314], ["N", 0.3333, 1.0, 0.1314], ["N", 0.1667, 0.1667, 0.1314], ["N", 0.3333, 0.5, 0.1314], ["N", 0.5, 0.8333, 0.1314], ["N", 0.5, 0.3333, 0.1314], ["N", 0.6667, 0.6667, 0.1314], ["N", 0.8333, 1.0, 0.1314], ["N", 0.6667, 0.1667, 0.1314], ["N", 0.8333, 0.5, 0.1314], ["N", 0.0, 0.8333, 0.1314], ["N", 1.0, 0.3333, 0.1314], ["Ga", 0.1667, 0.6667, 0.1755], ["Ga", 0.3333, 1.0, 0.1755], ["Ga", 0.1667, 0.1667, 0.1755], ["Ga", 0.3333, 0.5, 0.1755], ["Ga", 0.5, 0.8333, 0.1755], ["Ga", 0.5, 0.3333, 0.1755], ["Ga", 0.6667, 0.6667, 0.1755], ["Ga", 0.8333, 1.0, 0.1755], ["Ga", 0.6667, 0.1667, 0.1755], ["Ga", 0.8333, 0.5, 0.1755], ["Ga", 0.0, 0.8333, 0.1755], ["Ga", 1.0, 0.3333, 0.1755], ["N", 0.0, 0.5, 0.1899], ["N", 0.1667, 0.8333, 0.1899], ["N", 0.0, 0.0, 0.1899], ["N", 0.1667, 0.3333, 0.1899], ["N", 0.3333, 0.6667, 0.1899], ["N", 0.3333, 0.1667, 0.1899], ["N", 0.5, 0.5, 0.1899], ["N", 0.6667, 0.8333, 0.1899], ["N", 0.5, 0.0, 0.1899], ["N", 0.6667, 0.3333, 0.1899], ["N", 0.8333, 0.6667, 0.1899], ["N", 0.8333, 0.1667, 0.1899], ["Ga", 0.0, 0.5, 0.234], ["Ga", 0.1667, 0.8333, 0.234], ["Ga", 0.0, 0.0, 0.234], ["Ga", 0.1667, 0.3333, 0.234], ["Ga", 0.3333, 0.6667, 0.234], ["Ga", 0.3333, 0.1667, 0.234], ["Ga", 0.5, 0.5, 0.234], ["Ga", 0.6667, 0.8333, 0.234], ["Ga", 0.5, 0.0, 0.234], ["Ga", 0.6667, 0.3333, 0.234], ["Ga", 0.8333, 0.6667, 0.234], ["Ga", 0.8333, 0.1667, 0.234], ["N", 0.1667, 0.6667, 0.2484], ["N", 0.3333, 1.0, 0.2484], ["N", 0.1667, 0.1667, 0.2484], ["N", 0.3333, 0.5, 0.2484], ["N", 0.5, 0.8333, 0.2484], ["N", 0.5, 0.3333, 0.2484], ["N", 0.6667, 0.6667, 0.2484], ["N", 0.8333, 1.0, 0.2484], ["N", 0.6667, 0.1667, 0.2484], ["N", 0.8333, 0.5, 0.2484], ["N", 0.0, 0.8333, 0.2484], ["N", 1.0, 0.3333, 0.2484], ["H", 0.3333, 1.0, 0.2714], ["H", 0.1667, 0.1667, 0.2714], ["H", 0.3333, 0.5, 0.2714], ["H", 0.5, 0.8333, 0.2714], ["H", 0.6667, 0.6667, 0.2714], ["H", 0.6667, 0.1667, 0.2714], ["H", 0.8333, 0.5, 0.2714], ["H", 0.0, 0.8333, 0.2714], ["H", 1.0, 0.3333, 0.2714], ["O", 0.6847, 0.3151, 0.9539], ["Sc", 0.6803, 0.9638, 0.8717], ["Sc", 0.322, 0.9883, 0.6973], ["O", 0.3704, 0.2029, 0.9585], ["Zr", 0.2339, 0.5685, 0.8032], ["O", 0.3257, 0.6612, 0.6743], ["Sc", 0.8579, 0.0028, 0.9355], ["O", 0.4807, 0.4694, 0.8355], ["O", 0.8446, 0.156, 0.6744], ["O", 0.5675, 0.2187, 0.8999], ["O", 0.3983, 0.5934, 0.9021], ["O", 0.8363, 0.3409, 0.7243], ["O", 0.4812, 0.9401, 0.898], ["Sc", 0.5814, 0.8273, 0.7612], ["Zr", 0.2851, 0.8451, 0.9345], ["O", 0.4171, 0.1772, 0.8387], ["O", 0.6559, 0.3482, 0.6732], ["O", 0.0043, 0.1669, 0.7238], ["Sc", 0.5278, 0.3557, 0.9311], ["O", 0.6624, 0.9861, 0.7253], ["O", 0.5336, 0.2166, 0.7828], ["Sc", 0.6516, 0.1529, 0.7501], ["O", 0.0028, 0.6758, 0.8536], ["Sc", 0.5918, 0.6809, 0.926], ["O", 0.2309, 0.5781, 0.8476], ["O", 0.1494, 0.4928, 0.7222], ["O", 0.3317, 0.8349, 0.7204], ["O", 0.8116, 0.653, 0.6733], ["O", 0.7123, 0.4288, 0.844], ["Sc", 0.6153, 0.1088, 0.9307], ["O", 0.4805, 0.9887, 0.672], ["O", 0.9585, 0.797, 0.7915], ["Sc", 0.7334, 0.2805, 0.869], ["O", 0.5397, 0.7926, 0.8491], ["O", 0.0237, 0.1063, 0.9068], ["O", 0.7937, 0.8163, 0.728], ["O", 0.7207, 0.8248, 0.7892], ["Zr", 0.7962, 0.6011, 0.8693], ["O", 0.2576, 0.9947, 0.9113], ["Sc", 0.892, 0.356, 0.9316], ["O", 0.6641, 0.5058, 0.7225], ["O", 0.6078, 0.5554, 0.7845], ["Sc", 0.3926, 0.0621, 0.8785], ["O", 0.1674, 0.8241, 0.674], ["O", 0.0947, 0.3963, 0.7818], ["O", 0.6484, 0.5549, 0.9017], ["O", 0.3323, 0.6898, 0.9578], ["O", 0.1411, 0.8141, 0.9621], ["O", 0.2786, 0.9664, 0.7904], ["Sc", 0.3314, 0.1176, 0.7603], ["O", 0.1643, 0.3363, 0.6744], ["Sc", 0.1667, 0.161, 0.6973], ["Sc", 0.0044, 0.2184, 0.876], ["Sc", 0.4901, 0.84, 0.6962], ["O", 0.0933, 0.9737, 0.8355], ["Zr", 0.5028, 0.3331, 0.7018], ["O", 0.9293, 0.3346, 0.8472], ["O", 0.0335, 0.489, 0.9581], ["O", 0.6961, 0.8296, 0.9594], ["O", 0.2642, 0.2284, 0.7842], ["O", 0.5373, 0.5169, 0.957], ["O", 0.8604, 0.4635, 0.8953], ["O", 0.4272, 0.6752, 0.7892], ["Sc", 0.2204, 0.5124, 0.9339], ["O", 0.1897, 0.2892, 0.8535], ["O", 0.1151, 0.6458, 0.7915], ["O", 0.4968, 0.6811, 0.7221], ["Sc", 0.662, 0.6675, 0.6984], ["Sc", 0.1555, 0.6711, 0.7036], ["Sc", 0.4685, 0.0347, 0.8125], ["Sc", 0.0509, 0.5334, 0.8732], ["Sc", 0.581, 0.6746, 0.8195], ["O", 0.799, 0.4954, 0.782], ["O", 0.7818, 0.1613, 0.8988], ["Sc", 0.7953, 0.6743, 0.7648], ["O", 0.8135, 0.1535, 0.9561], ["O", 0.4899, 0.4978, 0.6747], ["Sc", 0.8969, 0.9177, 0.8176], ["O", 0.4692, 0.9841, 0.9592], ["O", 0.2019, 0.039, 0.7252], ["Zr", 0.5931, 0.3945, 0.8068], ["O", 0.672, 0.8404, 0.6736], ["O", 0.7685, 0.7292, 0.8427], ["O", 0.9769, 0.6178, 0.7305], ["O", 0.0622, 0.3933, 0.9033], ["Sc", 0.3687, 0.7536, 0.8721], ["O", 0.3591, 0.2957, 0.9034], ["O", 0.1943, 0.3382, 0.9554], ["Sc", 0.1958, 0.1473, 0.9321], ["Sc", 0.8453, 0.1799, 0.8158], ["Zr", 0.1198, 0.817, 0.8173], ["Sc", 0.8287, 0.5046, 0.6981], ["Sc", 0.237, 0.1706, 0.828], ["O", 0.9915, 0.4991, 0.6737], ["Sc", 0.3715, 0.4332, 0.8741], ["O", 0.0198, 0.0161, 0.9597], ["O", 0.3289, 0.3314, 0.7214], ["O", 0.6513, 0.114, 0.8397], ["Zr", 0.944, 0.4644, 0.7633], ["O", 0.9934, 0.0093, 0.6742], ["O", 0.5633, 0.9861, 0.779], ["Sc", 0.9878, 0.3315, 0.6976], ["O", 0.8145, 0.2573, 0.7781], ["O", 0.7224, 0.8658, 0.9036], ["O", 0.3236, 0.8878, 0.8449], ["O", 0.2033, 0.6843, 0.903], ["Sc", 0.0977, 0.2294, 0.7659], ["O", 0.3367, 0.1712, 0.6728], ["O", 0.4863, 0.1644, 0.7253], ["Sc", 0.3246, 0.5043, 0.703], ["O", 0.86, 0.0469, 0.8481], ["O", 0.9655, 0.1038, 0.7944], ["Zr", 0.8345, 0.9927, 0.7032]]}, "structure_after_r2scan": {"lattice_angstrom": [[9.567, 5.524, 0.0], [-9.567, 5.524, 0.0], [0.0, 0.0, 44.393]], "sites_fractional": [["Ga", 0.9979, 0.5012, 0.6314], ["Ga", 0.1638, 0.8323, 0.6328], ["Ga", 0.9967, 0.9994, 0.6327], ["Ga", 0.1647, 0.3343, 0.6324], ["Ga", 0.3296, 0.6661, 0.6322], ["Ga", 0.3325, 0.1675, 0.6307], ["Ga", 0.4971, 0.5003, 0.6321], ["Ga", 0.666, 0.8353, 0.6309], ["Ga", 0.4973, 0.0018, 0.6314], ["Ga", 0.6649, 0.3345, 0.632], ["Ga", 0.8311, 0.6673, 0.6322], ["Ga", 0.8312, 0.1651, 0.6329], ["N", 0.1647, 0.6668, 0.6175], ["N", 0.3296, 0.9998, 0.6172], ["N", 0.1642, 0.167, 0.6181], ["N", 0.3311, 0.5002, 0.6178], ["N", 0.4977, 0.8332, 0.6178], ["N", 0.4986, 0.335, 0.6173], ["N", 0.6636, 0.6669, 0.6177], ["N", 0.8322, 0.0006, 0.6173], ["N", 0.6663, 0.1681, 0.6181], ["N", 0.8317, 0.5008, 0.6174], ["N", 0.9982, 0.8341, 0.6182], ["N", 0.9976, 0.3333, 0.6181], ["Ga", 0.1665, 0.6669, 0.5737], ["Ga", 0.3326, 0.9996, 0.5735], ["Ga", 0.1661, 0.1667, 0.5739], ["Ga", 0.3331, 0.5, 0.5738], ["Ga", 0.4996, 0.8331, 0.5737], ["Ga", 0.5001, 0.3338, 0.5735], ["Ga", 0.6664, 0.6666, 0.5737], ["Ga", 0.8335, 0.0004, 0.5736], ["Ga", 0.667, 0.167, 0.5739], ["Ga", 0.8332, 0.5002, 0.5736], ["Ga", 1.0, 0.8336, 0.5741], ["Ga", 0.9997, 0.3332, 0.5739], ["N", 0.0, 0.5, 0.5591], ["N", 0.1667, 0.8333, 0.5591], ["N", 0.0, 0.0, 0.5591], ["N", 0.1667, 0.3333, 0.5591], ["N", 0.3333, 0.6667, 0.5591], ["N", 0.3333, 0.1667, 0.5591], ["N", 0.5, 0.5, 0.5591], ["N", 0.6667, 0.8333, 0.5591], ["N", 0.5, 0.0, 0.5591], ["N", 0.6667, 0.3333, 0.5591], ["N", 0.8333, 0.6667, 0.5591], ["N", 0.8333, 0.1667, 0.5591], ["Ga", 0.0, 0.5, 0.515], ["Ga", 0.1667, 0.8333, 0.515], ["Ga", 0.0, 0.0, 0.515], ["Ga", 0.1667, 0.3333, 0.515], ["Ga", 0.3333, 0.6667, 0.515], ["Ga", 0.3333, 0.1667, 0.515], ["Ga", 0.5, 0.5, 0.515], ["Ga", 0.6667, 0.8333, 0.515], ["Ga", 0.5, 0.0, 0.515], ["Ga", 0.6667, 0.3333, 0.515], ["Ga", 0.8333, 0.6667, 0.515], ["Ga", 0.8333, 0.1667, 0.515], ["N", 0.1667, 0.6667, 0.5006], ["N", 0.3333, 1.0, 0.5006], ["N", 0.1667, 0.1667, 0.5006], ["N", 0.3333, 0.5, 0.5006], ["N", 0.5, 0.8333, 0.5006], ["N", 0.5, 0.3333, 0.5006], ["N", 0.6667, 0.6667, 0.5006], ["N", 0.8333, 1.0, 0.5006], ["N", 0.6667, 0.1667, 0.5006], ["N", 0.8333, 0.5, 0.5006], ["N", 0.0, 0.8333, 0.5006], ["N", 1.0, 0.3333, 0.5006], ["Ga", 0.1667, 0.6667, 0.4565], ["Ga", 0.3333, 1.0, 0.4565], ["Ga", 0.1667, 0.1667, 0.4565], ["Ga", 0.3333, 0.5, 0.4565], ["Ga", 0.5, 0.8333, 0.4565], ["Ga", 0.5, 0.3333, 0.4565], ["Ga", 0.6667, 0.6667, 0.4565], ["Ga", 0.8333, 1.0, 0.4565], ["Ga", 0.6667, 0.1667, 0.4565], ["Ga", 0.8333, 0.5, 0.4565], ["Ga", 0.0, 0.8333, 0.4565], ["Ga", 1.0, 0.3333, 0.4565], ["N", 0.0, 0.5, 0.4421], ["N", 0.1667, 0.8333, 0.4421], ["N", 0.0, 0.0, 0.4421], ["N", 0.1667, 0.3333, 0.4421], ["N", 0.3333, 0.6667, 0.4421], ["N", 0.3333, 0.1667, 0.4421], ["N", 0.5, 0.5, 0.4421], ["N", 0.6667, 0.8333, 0.4421], ["N", 0.5, 0.0, 0.4421], ["N", 0.6667, 0.3333, 0.4421], ["N", 0.8333, 0.6667, 0.4421], ["N", 0.8333, 0.1667, 0.4421], ["Ga", 0.0, 0.5, 0.398], ["Ga", 0.1667, 0.8333, 0.398], ["Ga", 0.0, 0.0, 0.398], ["Ga", 0.1667, 0.3333, 0.398], ["Ga", 0.3333, 0.6667, 0.398], ["Ga", 0.3333, 0.1667, 0.398], ["Ga", 0.5, 0.5, 0.398], ["Ga", 0.6667, 0.8333, 0.398], ["Ga", 0.5, 0.0, 0.398], ["Ga", 0.6667, 0.3333, 0.398], ["Ga", 0.8333, 0.6667, 0.398], ["Ga", 0.8333, 0.1667, 0.398], ["N", 0.1667, 0.6667, 0.3836], ["N", 0.3333, 1.0, 0.3836], ["N", 0.1667, 0.1667, 0.3836], ["N", 0.3333, 0.5, 0.3836], ["N", 0.5, 0.8333, 0.3836], ["N", 0.5, 0.3333, 0.3836], ["N", 0.6667, 0.6667, 0.3836], ["N", 0.8333, 1.0, 0.3836], ["N", 0.6667, 0.1667, 0.3836], ["N", 0.8333, 0.5, 0.3836], ["N", 0.0, 0.8333, 0.3836], ["N", 1.0, 0.3333, 0.3836], ["H", 0.3333, 1.0, 0.3606], ["H", 0.1667, 0.1667, 0.3606], ["H", 0.3333, 0.5, 0.3606], ["H", 0.5, 0.8333, 0.3606], ["H", 0.6667, 0.6667, 0.3606], ["H", 0.6667, 0.1667, 0.3606], ["H", 0.8333, 0.5, 0.3606], ["H", 0.0, 0.8333, 0.3606], ["H", 1.0, 0.3333, 0.3606], ["Ga", 0.0094, 0.5008, 0.9991], ["Ga", 0.1641, 0.831, 0.0025], ["Ga", 0.0042, 0.0026, 0.0005], ["Ga", 0.1707, 0.3317, 0.997], ["Ga", 0.3358, 0.6696, 0.9992], ["Ga", 0.3393, 0.1702, 0.9994], ["Ga", 0.503, 0.5, 0.998], ["Ga", 0.6701, 0.8332, 1.0], ["Ga", 0.4953, 0.9958, 0.0009], ["Ga", 0.6683, 0.3288, 0.997], ["Ga", 0.834, 0.6662, 0.0072], ["Ga", 0.8321, 0.1642, 0.999], ["N", 0.169, 0.6657, 0.0155], ["N", 0.3316, 0.0004, 0.0151], ["N", 0.172, 0.169, 0.0143], ["N", 0.3366, 0.5014, 0.0129], ["N", 0.503, 0.8331, 0.0144], ["N", 0.5082, 0.3368, 0.0137], ["N", 0.6668, 0.6651, 0.0152], ["N", 0.8357, 0.0012, 0.0144], ["N", 0.6654, 0.1643, 0.0138], ["N", 0.8367, 0.4977, 0.0124], ["N", 0.9987, 0.834, 0.0159], ["N", 0.0016, 0.3297, 0.0134], ["Ga", 0.1673, 0.666, 0.0587], ["Ga", 0.3336, 0.0011, 0.0586], ["Ga", 0.168, 0.1681, 0.0579], ["Ga", 0.3333, 0.4998, 0.0572], ["Ga", 0.5, 0.833, 0.0582], ["Ga", 0.5014, 0.3341, 0.0576], ["Ga", 0.6645, 0.6662, 0.0591], ["Ga", 0.8336, 0.0007, 0.0581], ["Ga", 0.6667, 0.1664, 0.0579], ["Ga", 0.8336, 0.4973, 0.0583], ["Ga", 0.0011, 0.8352, 0.0597], ["Ga", 0.0008, 0.332, 0.0575], ["N", 0.0, 0.5, 0.0729], ["N", 0.1667, 0.8333, 0.0729], ["N", 0.0, 0.0, 0.0729], ["N", 0.1667, 0.3333, 0.0729], ["N", 0.3333, 0.6667, 0.0729], ["N", 0.3333, 0.1667, 0.0729], ["N", 0.5, 0.5, 0.0729], ["N", 0.6667, 0.8333, 0.0729], ["N", 0.5, 0.0, 0.0729], ["N", 0.6667, 0.3333, 0.0729], ["N", 0.8333, 0.6667, 0.0729], ["N", 0.8333, 0.1667, 0.0729], ["Ga", 0.0, 0.5, 0.117], ["Ga", 0.1667, 0.8333, 0.117], ["Ga", 0.0, 0.0, 0.117], ["Ga", 0.1667, 0.3333, 0.117], ["Ga", 0.3333, 0.6667, 0.117], ["Ga", 0.3333, 0.1667, 0.117], ["Ga", 0.5, 0.5, 0.117], ["Ga", 0.6667, 0.8333, 0.117], ["Ga", 0.5, 0.0, 0.117], ["Ga", 0.6667, 0.3333, 0.117], ["Ga", 0.8333, 0.6667, 0.117], ["Ga", 0.8333, 0.1667, 0.117], ["N", 0.1667, 0.6667, 0.1314], ["N", 0.3333, 1.0, 0.1314], ["N", 0.1667, 0.1667, 0.1314], ["N", 0.3333, 0.5, 0.1314], ["N", 0.5, 0.8333, 0.1314], ["N", 0.5, 0.3333, 0.1314], ["N", 0.6667, 0.6667, 0.1314], ["N", 0.8333, 1.0, 0.1314], ["N", 0.6667, 0.1667, 0.1314], ["N", 0.8333, 0.5, 0.1314], ["N", 0.0, 0.8333, 0.1314], ["N", 1.0, 0.3333, 0.1314], ["Ga", 0.1667, 0.6667, 0.1755], ["Ga", 0.3333, 1.0, 0.1755], ["Ga", 0.1667, 0.1667, 0.1755], ["Ga", 0.3333, 0.5, 0.1755], ["Ga", 0.5, 0.8333, 0.1755], ["Ga", 0.5, 0.3333, 0.1755], ["Ga", 0.6667, 0.6667, 0.1755], ["Ga", 0.8333, 1.0, 0.1755], ["Ga", 0.6667, 0.1667, 0.1755], ["Ga", 0.8333, 0.5, 0.1755], ["Ga", 0.0, 0.8333, 0.1755], ["Ga", 1.0, 0.3333, 0.1755], ["N", 0.0, 0.5, 0.1899], ["N", 0.1667, 0.8333, 0.1899], ["N", 0.0, 0.0, 0.1899], ["N", 0.1667, 0.3333, 0.1899], ["N", 0.3333, 0.6667, 0.1899], ["N", 0.3333, 0.1667, 0.1899], ["N", 0.5, 0.5, 0.1899], ["N", 0.6667, 0.8333, 0.1899], ["N", 0.5, 0.0, 0.1899], ["N", 0.6667, 0.3333, 0.1899], ["N", 0.8333, 0.6667, 0.1899], ["N", 0.8333, 0.1667, 0.1899], ["Ga", 0.0, 0.5, 0.234], ["Ga", 0.1667, 0.8333, 0.234], ["Ga", 0.0, 0.0, 0.234], ["Ga", 0.1667, 0.3333, 0.234], ["Ga", 0.3333, 0.6667, 0.234], ["Ga", 0.3333, 0.1667, 0.234], ["Ga", 0.5, 0.5, 0.234], ["Ga", 0.6667, 0.8333, 0.234], ["Ga", 0.5, 0.0, 0.234], ["Ga", 0.6667, 0.3333, 0.234], ["Ga", 0.8333, 0.6667, 0.234], ["Ga", 0.8333, 0.1667, 0.234], ["N", 0.1667, 0.6667, 0.2484], ["N", 0.3333, 1.0, 0.2484], ["N", 0.1667, 0.1667, 0.2484], ["N", 0.3333, 0.5, 0.2484], ["N", 0.5, 0.8333, 0.2484], ["N", 0.5, 0.3333, 0.2484], ["N", 0.6667, 0.6667, 0.2484], ["N", 0.8333, 1.0, 0.2484], ["N", 0.6667, 0.1667, 0.2484], ["N", 0.8333, 0.5, 0.2484], ["N", 0.0, 0.8333, 0.2484], ["N", 1.0, 0.3333, 0.2484], ["H", 0.3333, 1.0, 0.2714], ["H", 0.1667, 0.1667, 0.2714], ["H", 0.3333, 0.5, 0.2714], ["H", 0.5, 0.8333, 0.2714], ["H", 0.6667, 0.6667, 0.2714], ["H", 0.6667, 0.1667, 0.2714], ["H", 0.8333, 0.5, 0.2714], ["H", 0.0, 0.8333, 0.2714], ["H", 1.0, 0.3333, 0.2714], ["O", 0.6782, 0.3116, 0.9544], ["Sc", 0.6703, 0.9618, 0.8723], ["Sc", 0.3217, 0.9896, 0.6977], ["O", 0.3634, 0.1992, 0.9588], ["Zr", 0.2254, 0.5744, 0.8027], ["O", 0.3268, 0.6629, 0.6742], ["Sc", 0.8517, 0.0005, 0.9353], ["O", 0.4794, 0.4701, 0.8347], ["O", 0.8436, 0.1589, 0.6744], ["O", 0.5575, 0.2137, 0.9008], ["O", 0.3892, 0.5887, 0.9021], ["O", 0.8357, 0.3428, 0.7248], ["O", 0.471, 0.9341, 0.8986], ["Sc", 0.5734, 0.831, 0.7614], ["Zr", 0.2798, 0.8395, 0.9346], ["O", 0.4072, 0.173, 0.8404], ["O", 0.6565, 0.349, 0.6732], ["O", 0.0018, 0.1692, 0.7238], ["Sc", 0.5201, 0.3508, 0.9314], ["O", 0.66, 0.9889, 0.7256], ["O", 0.5228, 0.2199, 0.7833], ["Sc", 0.6476, 0.1566, 0.7499], ["O", 0.9924, 0.6762, 0.854], ["Sc", 0.5823, 0.6782, 0.9259], ["O", 0.2164, 0.5783, 0.8469], ["O", 0.1521, 0.4948, 0.7216], ["O", 0.3328, 0.8361, 0.7207], ["O", 0.8121, 0.6554, 0.6732], ["O", 0.7043, 0.4278, 0.8439], ["Sc", 0.6076, 0.1054, 0.931], ["O", 0.4807, 0.9915, 0.6722], ["O", 0.9514, 0.8027, 0.7921], ["Sc", 0.7225, 0.2796, 0.8696], ["O", 0.5311, 0.7892, 0.8498], ["O", 0.0169, 0.1063, 0.9069], ["O", 0.7921, 0.8195, 0.7276], ["O", 0.714, 0.8255, 0.7887], ["Zr", 0.7853, 0.6, 0.8687], ["O", 0.2492, 0.9891, 0.9119], ["Sc", 0.8836, 0.3535, 0.9315], ["O", 0.6639, 0.5083, 0.7219], ["O", 0.5976, 0.5599, 0.7831], ["Sc", 0.3837, 0.057, 0.8788], ["O", 0.1687, 0.8259, 0.674], ["O", 0.0852, 0.4017, 0.7817], ["O", 0.6254, 0.5443, 0.8998], ["O", 0.328, 0.6847, 0.9578], ["O", 0.1363, 0.8083, 0.9624], ["O", 0.2704, 0.9711, 0.791], ["Sc", 0.3238, 0.1227, 0.7605], ["O", 0.1641, 0.3375, 0.6744], ["Sc", 0.1655, 0.1622, 0.6975], ["Sc", 0.001, 0.2195, 0.8753], ["Sc", 0.49, 0.8416, 0.6959], ["O", 0.0856, 0.9786, 0.8362], ["Zr", 0.5026, 0.3345, 0.7016], ["O", 0.9167, 0.3309, 0.8479], ["O", 0.0265, 0.4851, 0.9583], ["O", 0.6905, 0.8272, 0.9596], ["O", 0.2478, 0.226, 0.7843], ["O", 0.5371, 0.516, 0.9571], ["O", 0.8485, 0.462, 0.8958], ["O", 0.4206, 0.6828, 0.7897], ["Sc", 0.2118, 0.5071, 0.9334], ["O", 0.1904, 0.2936, 0.8547], ["O", 0.1048, 0.65, 0.7919], ["O", 0.4965, 0.6838, 0.7219], ["Sc", 0.6619, 0.6694, 0.698], ["Sc", 0.156, 0.6722, 0.7035], ["Sc", 0.4589, 0.0377, 0.8129], ["Sc", 0.0392, 0.5316, 0.8732], ["Sc", 0.5722, 0.6747, 0.819], ["O", 0.7937, 0.5066, 0.7819], ["O", 0.7707, 0.1584, 0.8995], ["Sc", 0.788, 0.6876, 0.7649], ["O", 0.8084, 0.1506, 0.9565], ["O", 0.49, 0.4997, 0.6745], ["Sc", 0.8895, 0.9216, 0.8181], ["O", 0.463, 0.9791, 0.9597], ["O", 0.198, 0.0383, 0.7251], ["Zr", 0.5962, 0.4046, 0.8052], ["O", 0.6709, 0.8423, 0.6735], ["O", 0.7592, 0.729, 0.8423], ["O", 0.9786, 0.6186, 0.73], ["O", 0.0506, 0.3905, 0.9033], ["Sc", 0.3582, 0.7485, 0.8717], ["O", 0.3506, 0.2884, 0.9042], ["O", 0.1904, 0.3381, 0.9557], ["Sc", 0.1887, 0.1383, 0.9313], ["Sc", 0.8266, 0.1767, 0.8162], ["Zr", 0.1114, 0.821, 0.8181], ["Sc", 0.8288, 0.5071, 0.6979], ["Sc", 0.234, 0.1746, 0.8284], ["O", 0.9917, 0.5007, 0.6736], ["Sc", 0.3803, 0.4335, 0.875], ["O", 0.0137, 0.0125, 0.9597], ["O", 0.33, 0.332, 0.7213], ["O", 0.6375, 0.1103, 0.8412], ["Zr", 0.9368, 0.47, 0.7639], ["O", 0.992, 0.0117, 0.6744], ["O", 0.5631, 0.9942, 0.7799], ["Sc", 0.9877, 0.3339, 0.6979], ["O", 0.8019, 0.2668, 0.7798], ["O", 0.7148, 0.8622, 0.9037], ["O", 0.3144, 0.8862, 0.8451], ["O", 0.1948, 0.6791, 0.9033], ["Sc", 0.0844, 0.2309, 0.7666], ["O", 0.3353, 0.1714, 0.6729], ["O", 0.4833, 0.1667, 0.7256], ["Sc", 0.3254, 0.5056, 0.703], ["O", 0.8501, 0.0469, 0.8486], ["O", 0.9471, 0.1054, 0.7943], ["Zr", 0.8323, 0.996, 0.703]]}, "definitions": "The barrier for holes is the channel's valence edge less the insulator's, and that for electrons is the insulator's conduction edge less the channel's. By our own rule, the glass's valence edge passes over one filled level for every 20 anions, which in oxides usually puts it 0.2 to 0.7 eV under the highest, and with nitrogen can put it further. Its conduction edge passes over up to as many empty levels that are spread over fewer than ten atoms.", "run_times": ["r²SCAN and HSE06 on the channel's crystal (4 atoms): 11 s on 16 vCPUs (Intel Xeon).", "melt, quench and vibrations of the glass with PET-MAD, 6 runs (104 atoms): 4,457 to 4,699 s each on 4 vCPUs (AMD EPYC).", "r²SCAN relaxation of the glass in the DFT code, 6 runs (104 atoms): 127 to 470 s each on 16 vCPUs (AMD EPYC, Intel Xeon).", "levels of the glass in the DFT code, once with HSE06 and twice with dielectric-dependent PBE0, 6 runs (104 atoms): 220 to 714 s each on 16 vCPUs (AMD EPYC, Intel Xeon).", "melt and quench of the insulator on the channel with PET-MAD, 10 runs (281 atoms): 727 to 2,314 s each on 16 vCPUs (AMD EPYC, Intel Xeon).", "r²SCAN relaxation of the stack in the DFT code, 10 runs (371 atoms): 341 to 900 s each on 16 vCPUs (AMD EPYC, Intel Xeon)."]}